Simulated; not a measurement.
{"formula": "PuPb2", "space_group": "I4_1/amd", "property": "orbital make-up of the electronic states", "method": {"name": "r²SCAN, with Löwdin's projections of the states", "program": "our DFT code", "known_error": "In our tests on 61 crystals, our DFT code and VASP agreed within 0.05 eV on a centre and 1 point on a share nine times in ten, but another choice of orbitals often changes a share by 10 to 60% of itself, and typically moves a centre by 0.1 eV, or by 0.3 for an early metal's d and 0.7 for a metal's p."}, "notes": ["Our DFT code projects the states on free atoms' orbitals, made orthogonal by Löwdin's method, and our own script averages over energy, so counts and shares are approximate.", "A shell's centre is the mean energy of the middle 80% of its filled states, over all its element's atoms, and its marks are the means around their 10% and 90% points. Its count includes its share of the bonds, so a formally empty shell has one too.", "Energies are from the Fermi level, and states are counted down to −12 eV, or −17 for Pu 6d, Pb 6s and Pb 6p. A shell may have gaps between its marks, so its centre is a mean and needn't be a level. Weight in a distant band can pull a mark far out, and the centre too.", "In reality the 5f states of Pu are much changed by spin–orbit coupling and by correlation, which are left out, so their figures are only a rough guide.", "Densities of states are of both spins, and are converged to about 5%, except beside narrow peaks and in dips. Those at the Fermi level are averaged over about 0.1 eV, so beside a steep edge they take in its tail.", "The rest of the states lies in shells that aren't named, such as most elements' outer s, or in no orbital, as between the atoms. Most metals' empty p shells aren't projected on, so their neighbours' counts and shares take in part of that weight.", "The d shell of Pu is wide enough to take in part of the neighbours' states, so its weight in the filled states and at the Fermi level can be too high.", "These states are calculated without spin–orbit coupling, which would split Pb 6p.", "The remaining notes are on the crystal's structure and ground state.", "A partly filled 5f shell has several states in r²SCAN, and a calculation can end in one that is up to 0.1 eV per atom above the lowest, with another gap and another ranking of the magnetic orders. In our tests, r²SCAN's volumes for metals with moments on plutonium ran from 6% too small to 10% too large.", "The ground state's moments on plutonium are the spins alone, without the orbital moments that spin–orbit coupling brings. The real moments on plutonium, and their order, may be quite different, and in many such metals they vanish.", "DFT can miss strong correlation in the 5f bands of plutonium, so the real states at the Fermi level may be quite different.", "r²SCAN can give a metal moments that are too large, or that the real one lacks, and can choose the wrong order."], "caution": "The crystal's structure or ground state is in some doubt; see the notes after the results.", "structure": {"origin_choice": 2, "cell": {"a": 4.754, "c": 30.72}, "sites": [["Pu", "8e", 0, 0.25, 0.2987], ["Pb", "8e", 0, 0.25, 0.1235], ["Pb", "8e", 0, 0.25, 0.7879]], "relaxed_in": "r²SCAN", "starting_structure": "a calculated one from the Materials Project"}, "values": {"filled_shells": {"Pu 6d": {"electrons_per_atom": 2.3, "centre_eV": -2.88, "lower_mark_eV": -8.8, "upper_mark_eV": -0.5}, "Pu 5f": {"electrons_per_atom": 5.5, "centre_eV": -0.88, "lower_mark_eV": -1.6, "upper_mark_eV": -0.2}, "Pb 6s": {"electrons_per_atom": 1.5, "centre_eV": -8.46, "lower_mark_eV": -10.2, "upper_mark_eV": -4.9}, "Pb 6p": {"electrons_per_atom": 2.3, "centre_eV": -2.15, "lower_mark_eV": -6.1, "upper_mark_eV": -0.6}}, "states_at_the_fermi_level_per_eV_per_atom": 1.01, "mean_states_per_eV_per_atom_in_ranges_from_the_fermi_level": {"−1.5 to 0 eV": 1.61, "−0.3 to 0 eV": 1.42, "0 to 0.3 eV": 1.11, "0 to 1.5 eV": 0.79}, "shares_at_the_fermi_level_percent": {"Pu 5f": 65, "Pb 6p": 19, "Pu 6d": 12, "Pb 6s": 3, "the rest": 2}, "states_at_the_fermi_level_per_eV_per_atom_of_its_element": {"Pu 6d": 0.35, "Pu 5f": 1.96, "Pb 6s": 0.041, "Pb 6p": 0.29}}, "ground_state": {"method": "r²SCAN", "program": "our DFT code", "energy_above_hull_meV_per_atom": 19, "magnetic_order": "antiferromagnetic"}, "notes_on_the_results": {"notes": ["Within 1.5 eV of the Fermi level the density of states, per eV and atom and averaged over about 0.1 eV, is highest (2.06) at the lower end of that range. Within 1.5 eV of the Fermi level it is lowest (0.40) at +1.15 eV.", "The remaining notes are on the crystal's structure and ground state.", "In its magnetic order, a distortion strains the crystal by up to 0.8% and shifts atoms by up to 0.03 Å, which is averaged out in the structure that is given."]}, "run_times": {"this_property": ["Our DFT code, r²SCAN single point with density of states (24 atoms, 256 k-points, 1,372-point k-mesh for the density of states, spin-polarised): 23 min on 16 vCPUs (AMD EPYC)."]}}